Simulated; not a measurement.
{"formula": "AlWO4", "space_group": "Cmmm", "property": "electric field gradients and quadrupole couplings", "method": {"name": "r²SCAN+U (U = 3 eV on W)", "program": "dft", "known_error": "In our tests on 74 crystals, none a known magnet or with a U, 83 quadrupole couplings lay typically 10% from the measured ones, but small ones can be far off, and in four salts with nearly degenerate d orbitals Fe's Mössbauer splittings were mostly 1.6 to 3 times too large."}, "notes": ["The gradients are for atoms at rest. Vzz is the tensor's principal value of largest size. A coupling is the size of eQVzz/h, for the isotope's tabulated quadrupole moment Q (Stone, IAEA, INDC(NDS)-0833, 2021). A site's number counts its element's sites in the structure's order.", "Spin–orbit coupling is left out, which can move the gradients at and beside W. In our tests it moved some heavy elements' by next to nothing, and Bi's in Bi₂Se₃ by over half.", "We haven't compared a gradient at W with measurement, so the known error doesn't cover it.", "The gradients are those of the magnetic state, whose order, uneven filling of the orbitals or slight distortion can give a site a gradient or an asymmetry that the structure's symmetry forbids. Where it makes a site's atoms differ, the largest is given. An NQR line leaves out the hyperfine field of that order, which would split it.", "The remaining notes are on the crystal's structure and ground state.", "A measured crystal that otherwise matches it is reported with a distortion to a lower symmetry, which the calculated one lacks.", "The gap in r²SCAN+U may be too narrow, but a U on Mo or W can also open a gap in a crystal that is really a metal.", "The magnetic orders were compared without spin–orbit coupling, which is strong on W, and can change which is lowest.", "r²SCAN+U can choose the wrong magnetic order, or give one to a crystal that really has none.", "A U can give moments to a compound with one d electron that really has none, as it does the metal SrVO₃, and VO₂, whose ions really pair."], "caution": "Some of these results are doubtful; see the notes after them.", "values": {"sites": {"Al": {"Vzz_1e21_V_per_m2": 1.13, "asymmetry": 0.98, "isotope": "27Al", "quadrupole_coupling_size_MHz": 4.02, "highest_NQR_line_MHz": 1.07}, "W": {"Vzz_1e21_V_per_m2": 4.91, "asymmetry": 0.46}, "O1": {"Vzz_1e21_V_per_m2": -3.83, "asymmetry": 0.25, "isotope": "17O", "quadrupole_coupling_size_MHz": 2.37, "highest_NQR_line_MHz": 0.702}, "O2": {"Vzz_1e21_V_per_m2": -3.52, "asymmetry": 0.51, "isotope": "17O", "quadrupole_coupling_size_MHz": 2.18, "highest_NQR_line_MHz": 0.625}}}, "structure": {"cell": {"a": 6.304, "b": 6.467, "c": 2.961}, "sites": [["Al", "2a", 0, 0, 0], ["W", "2c", 0.5, 0, 0.5], ["O", "4h", 0.1973, 0, 0.5], ["O", "4i", 0, 0.2906, 0]], "relaxed_in": "r²SCAN+U (U = 3 eV on W)", "starting_structure": "a calculated one from the Materials Project"}, "ground_state": {"method": "r²SCAN+U", "program": "dft", "energy_above_hull_meV_per_atom": 7, "magnetic_order": "antiferromagnetic"}, "notes_on_the_results": {"notes": ["By Löwdin's projections, Al's p orbital along the axis of Vzz holds 0.41 electrons, and the two across it 0.43 each on average. These counts move charge from anions to cations, so they compare only between sites with like neighbours, and to about 0.03 electron. So small an imbalance says little about the gradient.", "Where the asymmetry is near 1, Vzz's sign and axis say little.", "The remaining notes are on the crystal's structure and ground state.", "The crystal lies 7 meV per atom above another structure of this formula, a measured one (COD 1544388) in space group C2/m.", "Two compounds that might be among its lowest competing phases, W₈O₂₁ (from the Materials Project, space group Pbam, with 116 atoms in its primitive cell) and W₂₅O₇₃ (from the Materials Project, space group P2/c, with 196 atoms in its primitive cell), went uncalculated, so the energy above the hull may be too low.", "The electrons with a U may settle in several states, and this is the lowest that a search found in this cell.", "A U works against bonds between atoms of Mo or W, and favours moments in their place: in our tests with r²SCAN, it removed the pairs of MoO₂'s measured structure, and took the real La₂Mo₂O₇ from 9 to 67 meV per atom above the hull. Here such atoms have moments and lie near enough to bond, so those moments, the structure and any gap may be false, and the crystal may seem more stable than it is."]}, "run_times": {"this_property": ["r²SCAN+U single point with electric field gradients (12 atoms, 7×7×7 k-mesh, spin-polarised): 15 s on 4 vCPUs (AMD EPYC).", "r²SCAN+U single point (12 atoms, 7×7×7 k-mesh, spin-polarised): 16 s on 4 vCPUs (AMD EPYC).", "Together these used 2.1 vCPU-minutes."]}}